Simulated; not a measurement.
{"formula": "Ba2PbTe3", "space_group": "Immm", "property": "refractive index and optical absorption", "method": {"name": "r²SCAN+rVV10 by independent particles, moved to HSE06's gap, without excitons, local fields, phonons or spin–orbit coupling", "program": "dft", "known_error": "In our tests on 54 crystals with direct gaps over 1.2 eV, it missed the refractive index measured below the gap by 3% on average, while Abbe numbers were about a quarter too high, and absorption near the edge was often only half the measured."}, "notes": ["If p, d or f levels of Pb and Te form a band edge, spin–orbit coupling mixes them, which can shrink the spread between polarisations.", "The onsets share the error of HSE06's gap. In our tests on 56 compounds of Tl, Pb or Bi, HSE06 without spin–orbit coupling missed the measured gap by 0.5 eV on average, and was usually too wide.", "Coordinates of k are in the reciprocal axes of the conventional cell.", "The remaining notes are on the crystal's structure and ground state.", "Without spin–orbit coupling, the gap in r²SCAN+rVV10 of a compound of Pb, Bi or Po can be far wider than the real one, as it is in PbTe and Bi₂Te₃.", "With spin–orbit coupling a gap in r²SCAN+rVV10 is usually too narrow, so it needn't be nearer the real one than the gap without."], "caution": "Some of these results are doubtful; see the notes after them.", "structure": {"cell": {"a": 4.839, "b": 6.863, "c": 14.536}, "sites": [["Ba", "4i", 0, 0, 0.3323], ["Pb", "2a", 0, 0, 0], ["Te", "2d", 0.5, 0, 0.5], ["Te", "4j", 0.5, 0, 0.1568]], "relaxed_in": "r²SCAN+rVV10", "starting_structure": "a calculated one from the Alexandria database"}, "values": {"refractive_index_at_long_wavelengths": 2.82, "electronic_permittivity": 7.95, "refractive_index_at_589_nm": 3.55, "refractive_index_at_589_nm_by_polarisation": {"along a": 3.19, "along b": 4.27, "along c": 3.07}, "birefringence_at_long_wavelengths": 0.219, "birefringence_at_589_nm": 1.193, "abbe_number": null, "onset_of_direct_absorption_at_1_per_μm_eV": 2.21, "onset_above_band_gap_eV": 0.0, "onset_of_direct_absorption_at_10_per_μm_eV": 2.23, "direct_absorption_at_589_nm_per_μm": 0, "efficiency_of_an_ideal_solar_cell_0.5_μm_thick_by_direct_absorption_percent": 18.4}, "ground_state": {"method": "r²SCAN+rVV10", "program": "dft", "energy_above_hull_meV_per_atom": 32, "magnetic_order": "none"}, "notes_on_the_results": {"notes": ["Every transition is moved up by 0.23 eV, which makes the least direct gap 2.21 eV, as in HSE06. That is also its band gap.", "The transition across r²SCAN+rVV10's least direct gap, at the zone-boundary point k = (0.5, 0.5, 0), is allowed: its Kane energy 2|p|²/m is 7.94 eV, as a mean over polarisations (0.12 along a, 24 along b and 0.00 along c).", "Some polarisation reaches 1 per μm at 2.21 eV, and at 2.68 eV all of them do, a spread of 0.47 eV. By axis, it is first reached at 2.65 eV along a, 2.21 eV along b and 2.68 eV along c.", "Up to 9 eV, the mean ε₂, smoothed by 0.1 eV, has peaks of 6.5 at 2.6 eV and 16 at 3.8 eV.", "The mean index rises by 0.4222 from 656 to 486 nm, for an Abbe number of 6.1, which doesn't count, since the crystal absorbs at or near those wavelengths.", "Sunlight (AM1.5G) offers 10.5 mA/cm² above the band gap of 2.21 eV, of which a film 500 nm thick on a mirror, with no reflection at its front, absorbs 10.5. With only the radiative loss of a perfect absorber with that gap, a film's efficiency would be 18.4%.", "Spin–orbit coupling, which is left out, narrows the least direct gap by 0.35 eV, and may move the onsets by as much. The absorption at 589 nm could then be much stronger. A solar cell's efficiency could be far from this one."]}, "run_times": {"this_property": ["HSE06 single point with band energies (6 atoms, 48 k-points, bands at 3 k-points): 20 s on 16 vCPUs (Intel Xeon).", "r²SCAN+rVV10 single point with independent-particle optics (6 atoms, 64 k-points, 32-point k-mesh for the optics, 92 bands, k·p interpolation between the k-points): 70 s on 4 vCPUs (Intel Xeon).", "r²SCAN+rVV10 single point with independent-particle optics (6 atoms, 64 k-points, 1 k-point for the optics, 24 empty bands): 39 s on 4 vCPUs (Intel Xeon).", "Together these used 13 vCPU-minutes."]}}